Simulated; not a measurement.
{"material": "amorphous Bi₂O₃", "nominal_atomic_percent": {"Bi": 40.0, "O": 60.0}, "how_its_cells_were_made": "The learned potential PET-MAD-S 1.6 cooled 6 melts of about 100 atoms (starting temperature 3900 to 4200 K) at 86 to 91 K/ps, with its pressure corrected to DFT's, to 45% of their starting temperature, and then to 300 K in a few ps. VASP, in r²SCAN+rVV10 without spin, then relaxed each glass's atoms and volume at 0 K. Springs kept the hot anions from pairing. So fast a quench leaves more disorder than a real glass has, and the composition may really crystallise or unmix.", "cell": "Number 3 of 6. One cell's values scatter about the glass's.", "atoms_in_the_cell": {"Bi": 40, "O": 60}, "structure": {"method": "A learned potential's quench, last relaxed in r²SCAN+rVV10 by our DFT code.", "cubic_cell_side_angstrom": 12.543, "positions_angstrom": {"Bi": [[11.96, 11.12, 6.85], [8.36, 4.82, 6.0], [3.31, 8.86, 0.33], [7.3, 9.12, 7.03], [10.48, 8.66, 1.48], [8.56, 1.21, 10.38], [1.17, 3.75, 10.7], [7.06, 4.5, 9.75], [12.22, 12.43, 11.17], [12.33, 2.49, 1.17], [0.4, 4.9, 5.52], [10.78, 2.8, 8.01], [4.45, 3.99, 0.27], [10.52, 5.04, 11.39], [4.88, 11.15, 4.63], [3.87, 6.3, 9.85], [9.71, 7.09, 8.6], [7.02, 9.4, 1.88], [9.14, 10.23, 10.04], [1.6, 1.16, 8.22], [9.11, 11.1, 4.65], [2.07, 10.51, 9.81], [6.94, 1.36, 6.12], [0.62, 7.33, 7.91], [8.17, 3.21, 0.65], [10.69, 1.58, 5.04], [4.72, 1.86, 9.44], [1.65, 9.08, 4.94], [1.02, 6.09, 1.57], [0.21, 7.86, 11.34], [3.07, 1.48, 3.8], [5.87, 10.68, 11.24], [6.16, 0.22, 1.54], [10.29, 5.39, 2.76], [4.96, 4.08, 6.79], [10.61, 7.94, 5.09], [0.32, 11.82, 3.22], [7.3, 7.33, 11.73], [9.84, 12.47, 1.21], [3.02, 0.77, 12.54]], "O": [[1.15, 7.2, 5.7], [0.35, 11.85, 8.59], [0.54, 5.28, 7.54], [8.46, 10.78, 2.73], [8.61, 7.77, 6.13], [12.51, 12.49, 5.27], [2.64, 2.66, 9.38], [7.07, 11.05, 0.48], [9.08, 2.85, 6.32], [4.34, 2.25, 11.71], [3.33, 5.14, 11.49], [10.19, 12.06, 11.22], [9.55, 5.17, 7.78], [3.14, 7.97, 10.98], [11.98, 12.35, 0.79], [7.15, 10.48, 5.42], [2.53, 0.03, 9.9], [9.35, 7.4, 2.82], [1.15, 1.3, 2.96], [11.79, 3.11, 11.69], [7.73, 1.25, 12.31], [1.82, 2.88, 0.02], [11.07, 5.81, 5.1], [5.88, 6.57, 10.13], [8.83, 10.2, 7.9], [8.94, 3.45, 11.26], [10.7, 0.83, 7.05], [6.34, 4.31, 11.95], [4.94, 12.34, 12.47], [1.13, 8.19, 0.74], [6.49, 3.29, 5.39], [6.96, 2.23, 9.41], [11.79, 6.9, 2.35], [1.33, 10.0, 6.76], [5.54, 0.56, 4.64], [8.58, 8.84, 0.48], [2.94, 11.98, 4.13], [9.59, 5.11, 0.73], [12.28, 4.36, 2.24], [8.77, 6.31, 10.49], [6.76, 5.07, 7.38], [11.96, 3.13, 6.28], [0.26, 10.38, 10.95], [5.37, 11.01, 2.61], [10.77, 12.27, 3.23], [12.27, 9.6, 4.41], [0.04, 2.13, 9.2], [0.36, 5.77, 12.17], [8.6, 0.58, 4.72], [7.65, 11.73, 10.16], [4.94, 4.04, 9.09], [2.98, 10.59, 11.8], [4.84, 2.04, 7.19], [11.61, 6.73, 9.46], [5.58, 8.91, 0.0], [7.4, 9.01, 10.41], [3.99, 1.35, 1.91], [10.85, 7.75, 12.15], [11.35, 8.06, 7.12], [9.97, 2.08, 1.39]]}}, "density": {"method": "The volume that VASP's r²SCAN+rVV10 gave after the learned potential's quench.", "known_error": "It was 4% from the measured density (root mean square) in 45 oxide glasses and dense films.", "g_per_cm3": 7.84}, "thermal_conductivity": {"method": "Calculated by the harmonic theory of Allen and Feldman, in r²SCAN+rVV10 without spin, by our plane-wave PAW DFT code. That relaxed the cell's atoms again at its volume, to 0.003 eV/Å, and found its force constants by perturbation theory, at 500 eV and Γ. They were interpolated to 4×4×4 wavevectors, with the long-ranged forces of the Born charges. A mode's diffusivity sums its couplings to the others by the heat flux, and we gave that sum's delta function a Gaussian's standard deviation of 0.71 meV, which is four spacings of the lower half of the modes. The modes have Bose–Einstein statistics, and the structure is frozen at every temperature. Anharmonicity, the long free paths of sound waves, any electrons' heat and a film's interfaces are left out.", "known_error": "It usually reads low, and it failed its check on films. For about 55 bulk oxide glasses at room temperature, it gave a median 0.8 of the measured value, and 0.65 to 1.1 for eight in ten. About a quarter of those were measured as diffusivities, which we multiplied by our own heat capacities. For 19 oxide and nitride films the median was 0.8 too, but that range was 0.5 to 1.6, and it predicted the changes between one laboratory's films no better than assuming none. In–Zn and In–Ga–Zn oxides read 0.45 to 0.75, and no oxide of Hf or Zr could be checked. Other temperatures are nearly unchecked, and the cold values can be much lower still, as Si₃N₄'s was at 100 K.", "at_300_k_w_per_m_k": 0.375, "along_x_y_and_z_at_300_k_w_per_m_k": [0.401, 0.4, 0.325], "by_temperature_w_per_m_k": {"100 K": 0.206, "150 K": 0.272, "200 K": 0.32, "250 K": 0.353, "300 K": 0.375, "400 K": 0.403, "500 K": 0.417, "600 K": 0.426}}, "dielectric_response": {"method": "Perturbation theory in r²SCAN+rVV10 by our DFT code, on a shifted 2×2×2 mesh, with the ions' part from the harmonic modes at Γ. One soft mode can dominate that part in a cell.", "known_error": "These weren't themselves checked against measurements. In 356 oxide cells both constants were a median 2% above those of a method in VASP, whose static constant erred by about 25% against measured oxides. That one was 1.6 to 1.8 times too high for five of nine films with much La or Zr, and only 0.4 to 0.6 of the four highest measured constants, those of Nb₂O₅, SrTa₂O₆, LaLuO₃ and a bismuth borate.", "electronic_dielectric_constant": 4.77, "static_dielectric_constant": 22.7, "mean_born_charges_e": {"Bi": 3.66, "O": -2.44}}, "run_times": ["r²SCAN+rVV10 relaxation, perturbation theory with a field and Allen–Feldman sums in our DFT code (100 atoms): 1,191 s on 16 vCPUs (AMD EPYC)."]}